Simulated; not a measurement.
{"formula": "Nb2NiGe2", "space_group": "C2/m", "property": "orbital make-up of the electronic states", "method": {"name": "r²SCAN, with Löwdin's projections of the states", "program": "our DFT code", "known_error": "In our tests on 61 crystals, our DFT code and VASP agreed within 0.05 eV on a centre and 1 point on a share nine times in ten, but another choice of orbitals often changes a share by 10 to 60% of itself, and typically moves a centre by 0.1 eV, or by 0.3 for an early metal's d and 0.7 for a metal's p."}, "notes": ["Our DFT code projects the states on free atoms' orbitals, made orthogonal by Löwdin's method, and our own script averages over energy, so counts and shares are approximate.", "A shell's centre is the mean energy of the middle 80% of its filled states, over all its element's atoms, and its marks are the means around their 10% and 90% points. Its count includes its share of the bonds, so a formally empty shell has one too.", "Energies are from the Fermi level, and states are counted down to −12 eV, or −17 for Nb 4d, Ge 4s and Ge 4p. A shell may have gaps between its marks, so its centre is a mean and needn't be a level. Weight in a distant band can pull a mark far out, and the centre too.", "Densities of states are of both spins, and are converged to about 5%, except beside narrow peaks and in dips. Those at the Fermi level are averaged over about 0.1 eV, so beside a steep edge they take in its tail.", "The rest of the states lies in shells that aren't named, such as most elements' outer s, or in no orbital, as between the atoms. Most metals' empty p shells aren't projected on, so their neighbours' counts and shares take in part of that weight."], "structure": {"cell": {"a": 9.736, "b": 3.77, "c": 9.326, "beta": 117.89}, "sites": [["Nb", "4i", 0.0161, 0, 0.177], ["Nb", "4i", 0.193, 0, 0.6066], ["Ni", "4i", 0.2942, 0, 0.1587], ["Ge", "4i", 0.3495, 0, 0.937], ["Ge", "4i", 0.4685, 0, 0.6145]], "relaxed_in": "r²SCAN", "starting_structure": "a calculated one from the Open Quantum Materials Database"}, "values": {"filled_shells": {"Nb 4d": {"electrons_per_atom": 4.4, "centre_eV": -2.69, "lower_mark_eV": -6.5, "upper_mark_eV": -0.6}, "Ni 3d": {"electrons_per_atom": 8.9, "centre_eV": -2.6, "lower_mark_eV": -4.3, "upper_mark_eV": -1.1}, "Ge 4s": {"electrons_per_atom": 1.3, "centre_eV": -10.06, "lower_mark_eV": -11.8, "upper_mark_eV": -6.1}, "Ge 4p": {"electrons_per_atom": 2.9, "centre_eV": -4.3, "lower_mark_eV": -7.3, "upper_mark_eV": -1.9}}, "states_at_the_fermi_level_per_eV_per_atom": 0.21, "mean_states_per_eV_per_atom_in_ranges_from_the_fermi_level": {"−1.5 to 0 eV": 0.58, "−0.3 to 0 eV": 0.25, "0 to 0.3 eV": 0.37, "0 to 1.5 eV": 0.65}, "shares_at_the_fermi_level_percent": {"Nb 4d": 70, "Ni 3d": 18, "Ge 4p": 8, "Ge 4s": 1, "the rest": 3}, "states_at_the_fermi_level_per_eV_per_atom_of_its_element": {"Nb 4d": 0.37, "Ni 3d": 0.18, "Ge 4s": 0.004, "Ge 4p": 0.043}}, "ground_state": {"method": "r²SCAN", "program": "our DFT code", "energy_above_hull_meV_per_atom": 34, "magnetic_order": "none"}, "notes_on_the_results": {"notes": ["Within 1.5 eV of the Fermi level the density of states, per eV and atom and averaged over about 0.1 eV, is highest (0.94) at +1.30 eV. Within 1.5 eV of the Fermi level it is lowest (0.19) at −0.05 eV."]}, "run_times": {"this_property": ["Our DFT code, r²SCAN single point with density of states (10 atoms, 10×10×10 k-mesh, 19×19×19 k-mesh for the density of states): 1.8 min on 16 vCPUs (AMD EPYC)."]}}